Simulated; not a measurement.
{"formula": "Na2LiAsBr6", "space_group": "R3", "property": "Bader charges", "method": {"name": "r²SCAN+rVV10, with Bader's analysis of the density", "program": "our DFT code", "known_error": "In our tests on over 100 crystals, our DFT code's and VASP's mean charges of an element differed by 0.01 e in the median, and by about 0.3 e at most, in perchlorates, where our DFT code's match a calculation with all the electrons."}, "notes": ["A Bader charge is not an oxidation state: in a salt it's usually smaller, and in an alloy it also counts how the atoms share the space.", "Our own script averages the atoms' charges, and gives any maximum of the density on a bond between two like atoms of a non-metal or metalloid to those atoms.", "The remaining notes are on the crystal's structure and ground state.", "The gap of a halide in r²SCAN+rVV10 is typically 25 to 35% too narrow, by our tests."], "values": {"mean_charges_e": {"Na": 0.87, "Li": 0.91, "As": 1.06, "Br": -0.62}, "mean_basin_volumes_Å3": {"Na": 9.2, "Li": 3.9, "As": 15.9, "Br": 39.4}}, "structure": {"cell": {"a": 6.879, "c": 20.487}, "sites": [["Na", "3a", 0, 0, 0], ["Na", "3a", 0, 0, 0.4991], ["Li", "3a", 0, 0, 0.1702], ["As", "3a", 0, 0, 0.8259], ["Br", "9b", 0.0108, 0.3521, 0.4201], ["Br", "9b", 0.0107, 0.6476, 0.5713]], "relaxed_in": "r²SCAN+rVV10", "starting_structure": "a calculated one from the Alexandria database"}, "ground_state": {"method": "r²SCAN+rVV10", "program": "our DFT code", "energy_above_hull_meV_per_atom": 37, "magnetic_order": "none"}, "run_times": {"this_property": ["Our DFT code, r²SCAN+rVV10 single point with Bader charges (10 atoms, 196 k-points): 23 s on 16 vCPUs (Intel Xeon)."]}}